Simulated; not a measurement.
{"material": "amorphous SiO₂/largely crystalline HfO₂ with an oxide layer of 75% Tm and 25% In", "family": "dipole layers between amorphous silica and largely crystalline hafnia", "design": {"dopant": "Tm", "codopant": "In", "share": 25}, "added_cations_1e14_per_cm2": {"In": 1.81, "Tm": 5.44}, "method": "Learned potentials made this structure. NEP89 quenched the two films, and PET-MAD relaxed them, and then, with every mass set to 25 u, melted the middle of the stack at 5000 K, held it at 3200 K for 4.5 ps, cooled it to 1400 K in 9 ps and then to 100 K, and relaxed it. r²SCAN in our DFT code at 500 eV (PAW, Γ point, dipole correction) then relaxed it for up to 12 steps, towards 0.12 eV/Å. Atoms tagged 0 stayed where the potentials put them, and those tagged 2 moved as one body. The undoped stacks' and crystalline oxides' values were calculated beforehand in our DFT code, with the same PAW files. A threshold shift is the vacuum step of a blank, which is the same stack with a layer of HfO₂, less this stack's. The learned potential is poor for open 4f shells, so it melted Lu in place of Tm, and only the DFT relaxation tells the two apart. There Tm is trivalent, with its 4f electrons held in the core, so their levels are left out of the gap.", "check_against_measurements": "This method missed its check: for six elements, differences between mean shifts were 0.32 V off, where 0.25 was allowed and predicting no change gives 0.44. That supports a large change's direction, and not its size. The other quantities are unchecked. No measured shift was compared for In. No measured shift was compared for Tm.", "limits": "There is no silicon channel, gate metal or fixed charge, and the layer was put at the interface by hand. The potentials have no explicit long-range electrostatics. PET-MAD's energies favour large dipoles more than r²SCAN's do, so it probably exaggerates differences between layers. The slab's free faces can set its gap. The melt's height is fixed by an assumed volume for each oxide, which the added thickness mostly repeats.", "note": "This is one small glass. Its step scatters from glass to glass by 0.6 to 1.2 V, depending on the layer, so only the mean of many is a prediction. A state's shares are as our DFT code divides it among the atoms, and another division would give other shares.", "caution": "Some of these results are doubtful; see the notes after them.", "zero_of_the_shifts": "The blank only adds HfO₂ to HfO₂, which should shift nothing, yet its vacuum step lies 0.26 ± 0.05 V from that of the stack with no layer, for an unknown cause. So the zero of these shifts is unsure by about that much, and those from the blank were mostly more negative than the measured ones. This layer's mean shift is negative from the blank and positive from the stack with no layer, so the calculation doesn't show which way it moves a threshold.", "threshold_shift_of_all_cells_V": {"mean": -0.171, "standard_error": 0.075, "cells": 128, "mean_from_the_stack_with_no_layer": 0.094}, "r2SCAN": {"vacuum_step_hafnia_less_silica_eV": -0.531, "slab_gap_eV": 4.083, "highest_filled_state_shares": {"O": 0.95, "Si": 0.01, "Hf": 0.01, "Tm": 0.02, "In": 0.01}, "lowest_empty_state_shares": {"O": 0.57, "Si": 0.03, "Hf": 0.24, "Tm": 0.03, "In": 0.13}, "threshold_shift_V": -1.053, "largest_force_left_eV_per_angstrom": 0.113, "dopants": {"In": {"effective_coordination_number": 4.83, "oxygen_bond_angstrom": 2.123, "share_of_its_oxygens_on_Si": 0.2, "share_of_its_oxygens_on_Hf": 0.8}, "Tm": {"effective_coordination_number": 5.89, "oxygen_bond_angstrom": 2.242, "share_of_its_oxygens_on_Si": 0.42, "share_of_its_oxygens_on_Hf": 0.62}}, "Si_O_Si_bridges": 43, "oxygens_on_one_Si": 10, "O_O_bonds": 0}, "structure_from_the_learned_potentials": {"cell_angstrom": [10.5, 10.5, 29.0], "elements": "O O Si O O O O Si O O O Si O O O Si O Si Si O O O O O O O Si O Si Si O O O Si O O Si O Si O Si O O O O Si O O Si O Si O O O O Si O O Si O O Si Si O O Si Si O Si Si O O O Hf O Hf O Hf Hf Hf Hf Hf O O O O O Hf O O O O O O O Hf O Hf O Hf O Hf O O Hf O Hf O Hf O O O Hf O O O O Hf O O O O O Hf O Hf Hf O O O Hf O Hf O O O O Hf O Hf O O O O Tm O Tm O O Tm O O Tm O O In In O O O Tm O O Tm", "tags": "01110110011110011111010011011001010100000110011000001100011110110000110111122212122222121112121122212221112212111122212212121121121111112222212111111111111111111111", "positions_angstrom": [[8.967, 6.445, 8.335], [7.786, 8.043, 14.833], [0.848, 3.171, 11.932], [4.875, 6.924, 9.8], [9.405, 0.626, 8.221], [8.463, 5.983, 12.681], [8.972, 4.923, 10.315], [9.169, 3.607, 6.466], [5.308, 5.463, 5.508], [5.262, 2.81, 13.52], [7.38, 9.758, 12.687], [8.519, 9.06, 11.639], [3.603, 7.409, 12.111], [7.286, 8.563, 8.099], [1.901, 3.538, 7.748], [1.593, 0.489, 11.464], [9.01, 10.308, 10.751], [2.027, 4.356, 9.154], [9.987, 10.196, 9.442], [3.314, 9.198, 9.933], [4.008, 9.13, 7.588], [3.605, 4.733, 9.287], [6.119, 5.39, 7.94], [0.86, 5.498, 9.009], [5.514, 8.868, 11.331], [7.224, 10.448, 15.084], [3.455, 10.267, 8.583], [7.166, 3.866, 11.967], [5.772, 10.1, 12.32], [6.698, 5.622, 6.388], [3.082, 10.198, 5.426], [1.001, 10.335, 10.068], [2.336, 0.606, 7.76], [8.294, 9.495, 14.271], [7.866, 4.524, 6.041], [0.477, 1.63, 11.666], [9.377, 0.523, 6.594], [7.292, 7.122, 6.032], [1.704, 3.716, 6.146], [3.676, 7.601, 5.292], [1.979, 0.696, 6.165], [9.399, 8.721, 12.977], [2.665, 6.068, 14.186], [3.804, 6.419, 7.472], [4.608, 0.813, 9.106], [4.062, 6.461, 13.4], [4.857, 3.13, 10.913], [8.884, 2.026, 6.142], [8.414, 7.812, 9.01], [9.402, 3.874, 8.051], [4.685, 5.792, 8.663], [0.396, 0.261, 6.017], [1.582, 3.643, 10.538], [1.884, 3.237, 13.174], [2.661, 4.949, 5.583], [9.754, 5.168, 8.956], [0.123, 4.007, 5.784], [9.929, 3.829, 12.321], [5.57, 3.797, 12.257], [1.827, 10.314, 12.91], [8.063, 7.881, 10.617], [7.172, 8.71, 6.465], [8.598, 4.655, 11.851], [3.112, 1.196, 11.257], [8.358, 9.813, 6.096], [4.127, 9.036, 5.971], [3.829, 6.07, 5.889], [2.122, 2.226, 5.589], [4.234, 8.083, 10.747], [4.587, 1.557, 10.583], [5.762, 9.239, 5.799], [9.812, 8.685, 8.909], [6.768, 4.837, 15.495], [5.435, 4.029, 19.234], [1.871, 5.543, 17.096], [3.815, 9.399, 22.173], [0.314, 5.518, 23.653], [2.062, 1.563, 23.276], [5.522, 3.202, 15.573], [7.311, 4.155, 22.183], [10.198, 7.693, 17.264], [2.064, 6.815, 23.281], [9.054, 5.566, 21.701], [7.316, 7.963, 23.708], [9.051, 0.315, 21.69], [0.313, 7.961, 23.703], [1.518, 8.679, 17.475], [0.313, 4.152, 22.178], [6.989, 9.48, 20.004], [9.583, 10.27, 15.019], [6.567, 0.298, 17.584], [5.566, 8.285, 21.892], [1.725, 2.94, 18.116], [2.062, 5.564, 21.697], [3.153, 9.254, 15.406], [8.65, 4.131, 16.112], [7.311, 2.71, 23.705], [7.313, 9.401, 22.173], [9.06, 3.039, 21.889], [8.876, 5.604, 19.654], [9.062, 8.285, 21.889], [0.312, 9.4, 22.174], [7.308, 0.268, 23.647], [0.249, 4.259, 19.979], [5.694, 7.546, 19.35], [0.467, 9.42, 20.01], [9.059, 1.565, 23.275], [5.561, 3.039, 21.891], [2.312, 9.116, 19.216], [5.564, 5.567, 21.699], [9.068, 9.277, 17.529], [8.778, 6.369, 16.489], [10.285, 2.78, 18.498], [4.878, 7.09, 14.72], [3.815, 0.265, 23.646], [2.065, 3.036, 21.886], [0.313, 2.708, 23.698], [8.346, 0.76, 16.67], [5.56, 0.316, 21.688], [3.814, 7.96, 23.703], [7.309, 4.332, 20.079], [2.063, 8.286, 21.889], [7.656, 7.113, 19.399], [5.565, 6.814, 23.286], [4.66, 1.296, 15.748], [3.108, 1.927, 17.073], [5.561, 1.561, 23.276], [0.056, 6.64, 18.947], [3.625, 4.432, 19.946], [0.305, 0.268, 23.646], [5.467, 0.257, 19.267], [5.65, 5.862, 18.239], [1.961, 5.408, 19.127], [7.369, 2.466, 16.051], [9.119, 1.208, 18.699], [4.228, 9.174, 20.036], [7.31, 5.518, 23.663], [9.062, 6.816, 23.285], [3.81, 2.708, 23.705], [3.813, 4.152, 22.18], [2.06, 0.313, 21.693], [9.824, 2.419, 16.547], [3.813, 5.518, 23.655], [5.465, 8.326, 17.519], [6.561, 6.806, 16.236], [8.994, 4.284, 18.075], [1.668, 4.397, 15.046], [5.574, 2.095, 19.563], [4.852, 10.295, 13.577], [3.345, 1.548, 13.891], [1.919, 1.245, 15.581], [3.426, 3.354, 15.38], [9.446, 6.742, 14.276], [5.824, 0.9, 11.383], [2.938, 7.165, 19.167], [8.986, 9.852, 19.575], [1.189, 9.862, 14.914], [0.589, 7.734, 15.354], [3.457, 0.302, 18.286], [4.901, 5.232, 12.692], [5.233, 9.825, 15.781], [10.061, 4.731, 14.884], [4.763, 3.332, 17.454], [2.783, 7.342, 16.081]]}, "structure_after_r2SCAN": {"cell_angstrom": [10.5, 10.5, 29.0], "elements": "O O Si O O O O Si O O O Si O O O Si O Si Si O O O O O O O Si O Si Si O O O Si O O Si O Si O Si O O O O Si O O Si O Si O O O O Si O O Si O O Si Si O O Si Si O Si Si O O O Hf O Hf O Hf Hf Hf Hf Hf O O O O O Hf O O O O O O O Hf O Hf O Hf O Hf O O Hf O Hf O Hf O O O Hf O O O O Hf O O O O O Hf O Hf Hf O O O Hf O Hf O O O O Hf O Hf O O O O Tm O Tm O O Tm O O Tm O O In In O O O Tm O O Tm", "tags": "01110110011110011111010011011001010100000110011000001100011110110000110111122212122222121112121122212221112212111122212212121121121111112222212111111111111111111111", "positions_angstrom": [[8.967, 6.445, 8.335], [7.887, 8.002, 14.798], [0.849, 3.102, 11.896], [4.895, 6.929, 9.776], [9.405, 0.626, 8.221], [8.357, 5.842, 12.669], [8.96, 4.93, 10.299], [9.169, 3.607, 6.466], [5.308, 5.463, 5.508], [5.219, 2.804, 13.456], [7.418, 9.692, 12.599], [8.551, 9.02, 11.578], [3.782, 7.46, 12.137], [7.286, 8.563, 8.099], [1.901, 3.538, 7.748], [1.645, 0.412, 11.416], [9.034, 10.285, 10.716], [2.018, 4.349, 9.153], [10.007, 10.186, 9.414], [3.305, 9.185, 9.924], [4.008, 9.13, 7.588], [3.586, 4.753, 9.287], [6.119, 5.39, 7.94], [0.86, 5.498, 9.009], [5.596, 8.956, 11.126], [7.296, 10.424, 14.891], [3.455, 10.267, 8.583], [7.177, 3.702, 11.874], [5.848, 10.122, 12.192], [6.698, 5.622, 6.388], [3.082, 10.198, 5.426], [1.029, 10.326, 10.0], [2.336, 0.606, 7.76], [8.384, 9.428, 14.176], [7.866, 4.524, 6.041], [0.533, 1.542, 11.687], [9.377, 0.523, 6.594], [7.292, 7.122, 6.032], [1.704, 3.716, 6.146], [3.676, 7.601, 5.292], [1.979, 0.696, 6.165], [9.444, 8.633, 12.879], [3.001, 6.063, 14.279], [3.804, 6.419, 7.472], [4.608, 0.813, 9.106], [4.309, 6.512, 13.404], [4.825, 3.156, 10.868], [8.884, 2.026, 6.142], [8.414, 7.812, 9.01], [9.402, 3.874, 8.051], [4.685, 5.792, 8.663], [0.396, 0.261, 6.017], [1.546, 3.568, 10.48], [1.906, 3.25, 13.101], [2.661, 4.949, 5.583], [9.754, 5.168, 8.956], [0.123, 4.007, 5.784], [9.9, 3.715, 12.232], [5.589, 3.778, 12.205], [1.894, 10.17, 12.81], [8.073, 7.831, 10.597], [7.172, 8.71, 6.465], [8.567, 4.548, 11.803], [3.15, 1.175, 11.246], [8.358, 9.813, 6.096], [4.127, 9.036, 5.971], [3.829, 6.07, 5.889], [2.122, 2.226, 5.589], [4.293, 8.108, 10.718], [4.611, 1.576, 10.562], [5.762, 9.239, 5.799], [9.817, 8.677, 8.884], [6.771, 4.743, 15.519], [5.427, 3.854, 19.104], [1.87, 5.568, 16.977], [3.772, 9.259, 21.936], [0.27, 5.378, 23.416], [2.019, 1.423, 23.039], [5.542, 3.073, 15.506], [7.267, 4.015, 21.946], [10.369, 7.538, 17.093], [2.02, 6.675, 23.044], [9.01, 5.425, 21.464], [7.272, 7.823, 23.47], [9.008, 0.174, 21.452], [0.27, 7.821, 23.466], [1.647, 8.57, 17.346], [0.27, 4.012, 21.941], [6.954, 9.266, 19.795], [9.673, 10.207, 14.89], [6.634, 0.024, 17.386], [5.523, 8.145, 21.655], [1.717, 2.941, 17.914], [2.019, 5.424, 21.46], [3.256, 9.041, 15.298], [8.708, 4.004, 15.917], [7.267, 2.57, 23.468], [7.269, 9.261, 21.936], [9.016, 2.899, 21.652], [8.832, 5.533, 19.4], [9.019, 8.145, 21.652], [0.269, 9.26, 21.937], [7.264, 0.128, 23.41], [0.225, 4.124, 19.788], [5.499, 7.374, 19.174], [0.42, 9.289, 19.803], [9.015, 1.424, 23.038], [5.518, 2.898, 21.654], [2.301, 9.04, 19.104], [5.521, 5.427, 21.462], [9.186, 9.093, 17.317], [8.915, 6.22, 16.333], [10.284, 2.662, 18.323], [5.207, 7.157, 14.64], [3.771, 0.125, 23.409], [2.021, 2.895, 21.649], [0.27, 2.568, 23.461], [8.423, 0.653, 16.477], [5.517, 0.175, 21.45], [3.77, 7.82, 23.466], [7.295, 4.268, 19.868], [2.02, 8.145, 21.652], [7.53, 6.923, 18.86], [5.521, 6.674, 23.048], [4.67, 1.163, 15.637], [3.078, 1.806, 16.925], [5.518, 1.421, 23.039], [0.1, 6.518, 18.844], [3.586, 4.201, 19.784], [0.262, 0.128, 23.409], [5.5, 0.134, 19.044], [5.444, 5.681, 18.102], [1.95, 5.248, 18.993], [7.396, 2.343, 15.899], [9.156, 1.059, 18.504], [4.214, 9.05, 19.85], [7.266, 5.378, 23.426], [9.018, 6.675, 23.048], [3.766, 2.567, 23.468], [3.77, 4.012, 21.943], [2.017, 0.172, 21.456], [9.853, 2.306, 16.378], [3.77, 5.377, 23.418], [5.222, 8.127, 17.315], [6.759, 6.717, 16.283], [8.994, 4.157, 17.891], [1.775, 4.481, 14.959], [5.917, 1.937, 19.302], [4.881, 10.262, 13.418], [3.326, 1.482, 13.794], [1.944, 1.027, 15.474], [3.384, 3.215, 15.308], [9.484, 6.663, 14.154], [5.902, 0.973, 11.33], [3.047, 7.025, 18.978], [8.933, 9.68, 19.314], [1.305, 9.621, 14.806], [0.631, 7.622, 15.189], [3.437, 0.261, 18.237], [5.063, 5.264, 12.624], [5.318, 9.682, 15.546], [10.142, 4.639, 14.723], [4.741, 3.162, 17.354], [3.24, 7.244, 16.317]]}, "notes_on_the_results": {"known_limit": "Where our DFT code holds a lanthanide's 4f shell in the core, it uses pslibrary's PAW files with an added f projector. That projector was set by agreement with VASP, so a repeat in VASP isn't wholly independent. "}, "run_times": ["melt and quench of 2 cells with the learned potential PET-MAD, 64 runs (164 atoms): 2,062 to 6,628 s each on 4 vCPUs (AMD EPYC, Intel Xeon).", "r²SCAN relaxation in our DFT code, 128 runs (164 atoms): 166 to 1,168 s each on 16 vCPUs (AMD EPYC, Intel Xeon).", "HSE06 single point in our DFT code, 4 runs (164 atoms): 522 to 1,091 s each on 16 vCPUs (AMD EPYC, Intel Xeon)."]}